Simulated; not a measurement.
{"property": "binding energies and charge levels of a defect pair", "host": "zinc-blende ZnTe", "formula": "ZnTe", "space_group": "F-43m", "defect": "N on a site of Te next to an interstitial H", "symbol": "N_Te–H_i", "method": "The defects' values and the gaps are calculated by DFT, and not measured. The main ones are the hybrid HSE06's, with r²SCAN's beside them where those were obtained. The program is the DFT code (and for some runs version 0.2.0), a plane-wave PAW code, at 420 eV, with one mean-value k-point in each supercell. In every functional the cell is held at r²SCAN's lattice, and the host's sites and the distances between them are r²SCAN's. At each charge r²SCAN relaxed many starts in the small cell (sites, bonds made or broken, spins and random moves), and the best of those in the main cell. HSE06 then relaxed the best few at the charges that might be stable, with further starts where a carrier might settle on one atom. Charged cells have Kumagai and Oba's correction (Phys. Rev. B 89, 195205), by our own code, with the static permittivity. Band edges are the perfect crystal's in the same functional, a hybrid's from a coarse mesh plus r²SCAN's change to a fine one, and they aren't shifted to the measured gap. As a check of the size, r²SCAN's lowest structures were relaxed again in the large cell. There is no spin–orbit coupling, dispersion term or vibrational energy. Each run's spin is collinear and fixed. Open shells with no net spin were tried only on dangling bonds in a covalent crystal, or where some moments had turned over by themselves. Holes on separate anions were mostly tried only with parallel spins, so their net spin is undecided.", "known_error": "Against 60 measured levels of pairs, most of them in Si and none a deep one in an oxide, this method's HSE06 missed by 0.09 eV on average and by at most 0.42, so close levels or spins may be in the wrong order, and 14 of the 60 came out metastable or at or beyond a band's edge. Against 18 measured binding energies HSE06 missed by 0.21 eV on average and by at most 0.74, nearly always binding too strongly. Other functionals' values weren't checked against measurements. Levels in wide-gap oxides and nitrides are probably less sure, since they move with the share of exact exchange. The large cell moved about 95% of r²SCAN's levels and bindings by 0.09 eV or less, though it tends to move a layered host's further. Searching 61 defects again, with three times the random moves, found a lower state in HSE06 for 5 of them, by 0.2 to 0.5 eV, and at 7 of 183 stable charges.", "definitions": "The two parts are nearest neighbours of their kinds of site, and an interstitial lies beside its partner or on an atom beside it. A binding energy is the separate parts' energy less the pair's, so it's positive where they attract. At a fixed charge the parts share it in the cheapest way that their counted states allow, which may leave a hole (h⁺) or an electron (e⁻) to the crystal. At a given Fermi level each has its own stable charge, and electrons come and go at that level. A neutral defect is the lowest of its neutral state and its charged ones with their carriers given to the crystal, at the band's edge or self-trapped. Each charge has the lowest sites, shape and spin that were found for it, so a level may join states on unlike sites. Levels are thermodynamic. Stable charges, structures and unlabelled values are HSE06's. A level at or just beyond an edge is of a localised state, and may lie inside the real gap, above all where HSE06's is too narrow. Another functional's values are for the same charges, from its own valence band, and may lie outside its own gap. They're left out where no such state was obtained in it, or its lowest isn't counted. A state isn't counted if a carrier has over 30% of its weight spread on the far half of the atoms, so shallow, hydrogen-like levels are missing, and such a donor or acceptor shows as charged across the gap. Nor is one in which the host breaks down at an extreme charge, by joining its anions with more holes than the parts bring or by further atoms leaving their sites, though most that have a milder charge's shape do count, as do most pairs with v_O at +2. Such states weren't searched in full. A state's energy is its cell's less the perfect cell's, with its electrons exchanged at the valence band's top and no reservoir for its atoms. Its nearest atoms are in Å from its middle. An atom's moment is the spin in its share of the cell, which can be a neighbour's dangling bond's. A small v is a vacancy.", "notes_with_values_in_HSE06_unless_they_name_another_method": ["Some of these results are doubtful; see the notes after them."], "band_gap_eV": {"HSE06": 2.24, "r2SCAN": 1.79}, "binding_energies": {"at_fixed_charge": [{"reaction": "N_Te(-1) + H_i(+1) → N_Te–H_i(0)", "binding_eV": {"HSE06": 2.3, "r2SCAN": 2.17, "r2SCAN_in_the_large_cell": 2.15}}, {"reaction": "N_Te(-1) + H_i(-1) → N_Te–H_i(-2)", "binding_eV": {"HSE06": 0.54, "r2SCAN": 0.53, "r2SCAN_in_the_large_cell": 0.52}}], "by_fermi_level_in_HSE06": [{"fermi_level": "the valence band's top", "reaction": "N_Te(-1) + H_i(+1) → N_Te–H_i(0)", "binding_eV": {"HSE06": 2.3}}, {"fermi_level": "mid-gap", "reaction": "N_Te(-1) + H_i(+1) → N_Te–H_i(0)", "binding_eV": {"HSE06": 2.3}}, {"fermi_level": "the conduction band's bottom", "reaction": "N_Te(-1) + H_i(-1) → N_Te–H_i(-2)", "binding_eV": {"HSE06": 0.54}}], "between_neutral_defects_in_HSE06": {"binding_eV": {"HSE06": 3.9}, "with_their_carriers_in_the_crystal": ["N_Te(-1)"]}}, "stable_charges_in_HSE06": [0, -2], "charge_transition_levels": [{"transition": "(0/-2)", "above_valence_band_eV": {"HSE06": 2.02, "r2SCAN": 1.64, "r2SCAN_in_the_large_cell": 1.64}, "below_conduction_band_in_HSE06_eV": 0.21}], "levels_of_metastable_charges_between": [{"transition": "(-1/-2)", "above_valence_band_eV": {"HSE06": 1.75, "r2SCAN": 1.38}, "below_conduction_band_in_HSE06_eV": 0.49}], "parts_alone": {"N_Te": {"stable_charges_in_HSE06": [-1], "charge_transition_levels": []}, "H_i": {"stable_charges_in_HSE06": [1, -1], "charge_transition_levels": [{"transition": "(+1/-1)", "above_valence_band_eV": {"HSE06": 1.14, "r2SCAN": 0.82, "r2SCAN_in_the_large_cell": 0.82}, "below_conduction_band_in_HSE06_eV": 1.1}], "levels_of_metastable_charges_between": [{"transition": "(+1/0)", "above_valence_band_eV": {"HSE06": 1.6, "r2SCAN": 1.22, "r2SCAN_in_the_large_cell": 1.22}, "below_conduction_band_in_HSE06_eV": 0.64}, {"transition": "(0/-1)", "above_valence_band_eV": {"HSE06": 0.68, "r2SCAN": 0.42, "r2SCAN_in_the_large_cell": 0.42}, "below_conduction_band_in_HSE06_eV": 1.55}]}}, "states": [{"method": "HSE06", "charge": 2, "stable_for_fermi_levels_eV": null, "net_spin_μB": 0, "structure": "One N lies between the sites, with 1 H at 1.02 Å, 1 Zn at 1.90 Å and 1 Te at 2.04 Å. One H lies between the sites, with 1 N at 1.02 Å, 1 Zn at 2.43 Å and 1 Te at 2.47 Å. A 4-fold site of Te is empty, 2.42 Å from the N and 2.38 Å from the H. Those two atoms are 1.02 Å apart.", "energy_eV": {"HSE06": 6587.229}, "of_which_Kumagai_Oba_correction_eV": 0.292}, {"method": "HSE06", "charge": 1, "stable_for_fermi_levels_eV": null, "net_spin_μB": 1, "structure": "One H lies on a 4-fold site of Te, with 1 N at 1.02 Å and 2 Zn at 2.57 to 2.58 Å. One N lies 0.73 Å from a 4-fold site of Te, with 1 H at 1.02 Å and 2 Zn at 1.99 Å. Those two atoms are 1.02 Å apart. Its largest moments, in μB, are 0.79 on N.", "energy_eV": {"HSE06": 6586.985}, "of_which_Kumagai_Oba_correction_eV": 0.051}, {"method": "HSE06", "charge": 0, "stable_for_fermi_levels_eV": [0.0, 2.02], "net_spin_μB": 0, "structure": "One H lies between the sites, with 1 N at 1.02 Å and 4 Zn at 2.45 to 2.77 Å. One N lies 0.43 Å from a 4-fold site of Te, with 1 H at 1.02 Å and 3 Zn at 2.00 Å. Those two atoms are 1.02 Å apart.", "energy_eV": {"HSE06": 6586.047}, "of_which_Kumagai_Oba_correction_eV": 0, "nearest_atoms": ["H 0.30 0.29 -0.29", "N -0.30 -0.29 0.29", "Zn -1.36 -1.36 -1.02", "Zn 1.02 -1.36 1.36", "Zn -1.36 1.02 1.36", "Zn 1.89 1.90 -1.89"], "next_state_found": {"method": "HSE06", "higher_by_eV": {"HSE06": 0.37}, "net_spin_μB": 0, "structure": "One N lies 0.85 Å from a 4-fold site of Te, with 1 H at 1.02 Å and 3 Zn at 2.01 Å. One H lies between the sites, with 1 N at 1.02 Å and 3 Zn at 2.27 Å. Those two atoms are 1.02 Å apart."}}, {"method": "HSE06", "charge": -1, "stable_for_fermi_levels_eV": null, "net_spin_μB": 1, "structure": "One H lies between the sites, with 1 N at 1.04 Å and 4 Zn at 2.20 to 2.40 Å. One N lies 0.55 Å from a 4-fold site of Te, with 1 H at 1.04 Å and 3 Zn at 1.98 Å. Those two atoms are 1.04 Å apart. Its largest moments, in μB, are 0.31 on Zn and 0.21 on H.", "energy_eV": {"HSE06": 6588.348}, "of_which_Kumagai_Oba_correction_eV": 0.151}, {"method": "HSE06", "charge": -2, "stable_for_fermi_levels_eV": [2.02, 2.24], "net_spin_μB": 0, "structure": "One N lies between the sites, with 1 H at 1.02 Å and 3 Zn at 1.94 to 1.96 Å. One Zn lies between the sites, with 1 N at 1.94 Å, 1 Zn at 2.36 Å and 1 H at 2.50 Å. One H lies between the sites, with 1 N at 1.02 Å, 3 Zn at 2.39 to 2.50 Å and 1 Te at 2.77 Å. A 4-fold site of Zn is empty, 2.80 Å from the N, 1.87 Å from the Zn and 2.62 Å from the H. A 4-fold site of Te is empty, 1.10 Å from the N, 1.11 Å from the Zn and 1.99 Å from the H. The two empty sites are 2.65 Å apart.", "energy_eV": {"HSE06": 6590.097}, "of_which_Kumagai_Oba_correction_eV": 0.512, "nearest_atoms": ["N -0.20 0.99 -0.20", "Zn -0.44 -0.92 -0.44", "H 0.50 1.19 0.50", "Zn 0.63 1.70 -1.83", "Zn -1.83 1.70 0.63", "Zn -2.03 -1.66 -2.03", "Te 2.17 -2.77 -0.65", "Te -0.65 -2.77 2.17", "Te 2.30 0.08 2.30", "Te 2.45 3.27 -0.64", "Te -0.64 3.27 2.45", "Zn 3.86 1.64 0.94", "Zn 0.94 1.64 3.86", "Zn 0.88 4.75 0.88"], "next_state_found": {"method": "HSE06", "higher_by_eV": {"HSE06": 0.31}, "net_spin_μB": 0, "structure": "One Zn lies between the sites, with 1 N at 2.03 Å, 1 H at 2.24 Å, 1 Zn at 2.41 Å and 2 Te at 3.02 to 3.03 Å. One N lies 0.75 Å from a 4-fold site of Te, with 1 H at 1.02 Å and 3 Zn at 1.94 to 2.03 Å. One H lies between the sites, with 1 N at 1.02 Å and 4 Zn at 2.24 to 2.61 Å. A 4-fold site of Zn is empty, 1.60 Å from the Zn, 3.04 Å from the N and 3.62 Å from the H."}}], "search": {"charges_tried": [-4, -3, -2, -1, 0, 1, 2, 3, 4], "r2SCAN_relaxations_in_the_small_cell": 504, "r2SCAN_relaxations_in_the_main_cell": 41, "HSE06_relaxations": 18}, "host_crystal": {"lattice": "relaxed in r²SCAN", "primitive_cell_Å": ["3.0569 -3.0569 0.0000", "-3.0569 0.0000 -3.0569", "3.0569 3.0569 0.0000"], "atoms_Å": ["Zn 0.0000 0.0000 0.0000", "Te 1.5284 -1.5284 -1.5284"], "static_permittivity_in_r2SCAN_xx_yy_zz": [10.5, 10.5, 10.5], "supercells": {"small": {"atoms": 64, "nearest_image_Å": 12.2}, "main": {"atoms": 216, "nearest_image_Å": 18.3, "matrix": [[-3, -6, -3], [-3, 0, 3], [-3, 0, -3]], "k_point": [0.23, -0.23, -0.25]}, "large": {"atoms": 384, "nearest_image_Å": 24.5}}}, "notes_on_the_results": {"notes_with_values_in_HSE06_unless_they_name_another_method": ["N_Te–H_i(-2) has more of the host's atoms off their sites than at 0, so its further carriers may be held by the rearranged host as much as by the defect."]}, "run_times": ["search of many r²SCAN relaxations, four at a time, in the small cell, 13 runs (64 to 65 atoms): 1,841 to 5,704 s each on 16 vCPUs (AMD EPYC, Intel Xeon).", "r²SCAN relaxation, in the main cell, 42 runs: 6 to 25 s each on one H100.", "HSE06 band edges, in the primitive cell (2 atoms): 12 s on 32 vCPUs (AMD EPYC).", "r²SCAN band edges, in the primitive cell, 2 runs (2 atoms): 6 to 27 s each on 32 vCPUs (AMD EPYC).", "HSE06 relaxation, in the main cell, 19 runs: 19 to 7,123 s each on one H100.", "r²SCAN relaxation, in the large cell, 3 runs: 12 to 21 s each on one H100."]}